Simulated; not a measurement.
{"step": "MoHCl3* → MoCl3* + H*", "face": "Mo(110)", "about": "Part of a network of reactions for the thermal atomic layer deposition of Mo on itself. The slab was cut from the crystal at rev-vdW-DF2's lattice (a = 3.149 Å), and is 6.7 Å thick, with its lowest 50% of atoms held. In rev-vdW-DF2's tests of this slab with Cl, CO and an adatom, a finer k-mesh than the energies' moved an energy of adsorption by up to 0.03 eV (1.5%), a wider cell (where the site was the same) by 0.02 eV (0.8%), and more held layers by 0.02 eV (0.9%), where the percentages are of those energies' mean size. ", "method": "Plane-wave PAW DFT in our DFT code. rev-vdW-DF2 made the structures and vibrations, from starts that learned potentials proposed, and r²SCAN+rVV10, optB88-vdW and RPBE are single points on those structures. optB88-vdW is close kin to rev-vdW-DF2, so their agreement shows little, and RPBE has no dispersion, so it binds large fragments too weakly. A star marks what is adsorbed. Each fragment is alone in its cell on a clean face, where a film that grows is crowded and rough. Energies are electronic, with no zero-point energy unless they say so. The slab is Mo64, with its lowest 32 atoms held, in a cell of 1.12 nm² by 22.5 Å, with a dipole correction. Its k-mesh is 2×2 shifted for structures and 3×3 for energies, which are extrapolated from a Gaussian smearing of 0.2 eV. Each energy had a search for lower electronic states. rev-vdW-DF2's also tested for a magnet, and the other methods have spin only where it found one. Wavenumbers are with the slab held still, so by the reduced mass the stretch of a bond to one of its atoms is too low, by up to about half where that atom is much the lighter. Reactants and products are each at their lowest found, and apart, from runs that aren't among those timed here. Atoms count as bonded within 1.22 times the sum of their covalent radii plus 0.1 Å, and hollows of different stacking aren't told apart.", "search": "The learned potential PET-MAD began 18 scans and 40 guesses with the bonds half made, and refined the lowest, which it also tried at 24 other places. Another learned potential climbed from 32 copies of the lowest tops. DFT tried 3 of the lowest paths, and a lower one may exist. Moves between sites and conformers are taken to be faster than the step. One calculator jumped between all these structures, which is the likely cause of any warning on its trajectory's energy.", "known_errors": ["Against 15 barriers of small molecules on Ru, Rh, Ir and NiAl, derived from measurements (three are those of functionals that match molecular beams, one of them RPBE), the mean absolute error was 0.41 eV (46% of the mean size) in rev-vdW-DF2, 0.50 (55%) in r²SCAN+rVV10, 0.35 (39%) in optB88-vdW and 0.16 (18%) in RPBE. On average rev-vdW-DF2 put the 7 from the gas 0.56 eV (77%) too low, the 5 splittings on the surface 0.29 eV (31%) too low and the 3 recombinations 0.28 eV (22%) too high. In rev-vdW-DF2, 29 differences between them of over 0.2 eV (0.87 on average) were 58% off, and 86% had the right sign. So rev-vdW-DF2 missed our pass mark (0.2 eV and 25%, with differences under 50% off and 85% right in sign). RPBE met it. Trends between faces are barely tested. No measured case had a halogen, a precursor or a large ligand, or was on Mo or a silicide.", "In all 26 whole reactions that were checked against tabulated enthalpies (of metal halides, carbonyls and RuO₄), all four methods put the way from the gaseous precursor to the film too far uphill, by a mean 1.6 to 1.9 eV a molecule (47% to 57% of the mean size). Their spread doesn't show this error, and how it's shared among the steps is unknown.", "A random 162 steps were searched again on PET-MAD alone, about three times as hard and from another seed. In rev-vdW-DF2 its top was over 0.1 eV lower (about 14% of a typical barrier) in 24, and that much higher in 11. Only 10 of the lower ones were converged saddles that lead to the products, and those were at most 0.5 eV lower.", "As a test of the program alone, VASP made r²SCAN+rVV10 single points on the same structures for 1099 steps of smaller fragments without spin. Its barriers differed from our DFT code's by a mean 0.004 eV (0.6% of their mean size), and by at most 0.03."], "outcome": "The top is a saddle that was converged on DFT's forces, with a negative curvature along its mode. DFT relaxations from its two sides gave the structures before and after it. Those could stop at 0.05 eV/Å, so either may be a shelf and no true minimum.", "top_above_the_reactants_eV": {"rev-vdW-DF2": 0.64, "r²SCAN+rVV10": 0.65, "optB88-vdW": 0.69, "RPBE": 0.75, "range": "0.11 eV, 16% of their mean size (0.05 eV without RPBE)"}, "reaction_energy_eV": {"rev-vdW-DF2": 0.49, "r²SCAN+rVV10": 0.5, "optB88-vdW": 0.51, "RPBE": 0.39, "range": "0.12 eV, 25% of their mean size (0.02 eV without RPBE)", "signs": "agree"}, "rates": {"about": "By transition-state theory, at kT/h over the highest in free energy of the top and the two sides, with no tunnelling, diffusion or count of equivalent paths. Where two fragments meet, a constant is per site, and is to be multiplied by both coverages. The adsorbate's atoms vibrate harmonically on a rigid slab, with imaginary modes and those under 50 cm⁻¹ raised to that, which understates the entropy of what is loosely bound.", "°C": [200, 300, 400], "forward": {"rev-vdW-DF2_zero_point_change_to_the_top_eV": -0.05, "rev-vdW-DF2_prefactor_over_the_top_at_300_°C_per_s": "2.2e+13", "log10_rate_constant_per_s": {"rev-vdW-DF2": [7.0, 8.2, 9.0], "r²SCAN+rVV10": [7.0, 8.1, 9.0], "optB88-vdW": [6.5, 7.8, 8.7], "RPBE": [5.9, 7.2, 8.2], "range": [1.1, 1.0, 0.8], "range_without_RPBE": [0.5, 0.4, 0.3]}}, "backward": {"rev-vdW-DF2_zero_point_change_to_the_top_eV": -0.05, "rev-vdW-DF2_prefactor_over_the_top_at_300_°C_per_s": "2.0e+13", "log10_rate_constant_per_s": {"rev-vdW-DF2": [12.1, 12.4, 12.6], "r²SCAN+rVV10": [12.2, 12.4, 12.6], "optB88-vdW": [11.8, 12.1, 12.4], "RPBE": [9.9, 10.5, 11.0], "range": [2.3, 1.9, 1.6], "range_without_RPBE": [0.4, 0.3, 0.2]}}}, "in_rev-vdW-DF2": {"apart": {"MoHCl3*": "Mo to 4 Mo; Cl to 3 Mo; Cl to 1 Mo (×2); H to 1 Mo", "MoCl3*": "Mo to 3 Mo; Cl to 2 Mo (×2)", "H*": "H to 3 Mo"}, "along_the_path": {"before": {"eV_against_the_top_on_the_structures_mesh": -0.42, "parting_Mo1–H5_Å": 1.84, "bonded": "Mo to 3 Mo; Cl to 1 Mo; Cl to 3 Mo; Cl to 2 Mo; H to 1 Mo"}, "top": {"eV_against_the_top_on_the_structures_mesh": 0.0, "parting_Mo1–H5_Å": 2.5, "bonded": "Mo to 3 Mo; Cl to 1 Mo; Cl to 3 Mo (×2); H to 2 Mo"}, "after": {"eV_against_the_top_on_the_structures_mesh": -0.89, "parting_Mo1–H5_Å": 3.63, "bonded": "Mo to 3 Mo; Cl to 3 Mo (×2); Cl to 2 Mo; H to 3 Mo"}}, "at_the_top": {"bonds_to_the_slab_Å": {"Mo1–Mo(s)": [2.41, 2.47, 2.99], "Cl2–Mo(s)": [2.5], "Cl3–Mo(s)": [2.53, 2.78, 2.82], "Cl4–Mo(s)": [2.56, 2.65, 2.95], "H5–Mo(s)": [1.92, 2.02]}, "own_bonds_Å": {"Mo1–Cl2": 2.44, "Mo1–Cl3": 2.59, "Mo1–Cl4": 2.56}, "bader_charge_e": -1.58, "bader_charges_e": {"Mo1": 0.65, "Cl2": -0.58, "Cl3": -0.61, "Cl4": -0.6, "H5": -0.44}, "work_function_eV": {"clean": 4.84, "with_it": 4.54}, "d_band_centre_of_the_bonded_atoms_when_clean_eV": -0.21, "largest_move_of_a_slab_atom_Å": 0.18, "wavenumbers_cm-1": "543i 39 54 70 102 114 137 172 179 205 230 247 275 851 1267", "structure_Å": "Mo1 0.00 0.00 1.99; Cl2 -0.71 -2.23 2.66; Cl3 -2.40 0.96 2.15; Cl4 2.44 -0.76 2.14; H5 1.54 1.83 1.28; Mo(s) -0.41 -2.34 0.18; Mo(s) -1.32 0.25 -0.02; Mo(s) 1.46 0.26 0.02; Mo(s) -2.26 2.83 0.05; Mo(s) -4.08 0.27 0.05; Mo(s) 2.42 -2.36 0.03; Mo(s) 4.25 0.21 0.02; Mo(s) 0.50 2.84 0.03"}}, "notes": ["Past the top further bonds part, to give MoCl2* + Cl* + H*, so the path doesn't end at the equation's products, and any backward rate follows only from detailed balance."], "run_times": ["a search for a fragment's poses with the learned potential PET-MAD (69 atoms): 309 s on 16 vCPUs (AMD EPYC).", "a search for a step's saddles with the learned potential PET-MAD (69 atoms): 689 s on 16 vCPUs (AMD EPYC).", "rev-vdW-DF2 search for a saddle and its ends in our DFT code, with the learned potential PET-MAD choosing the steps, 2 runs (69 atoms): 620 to 6,091 s each on 16 vCPUs (AMD EPYC, Intel Xeon).", "rev-vdW-DF2 relaxation of a slab in our DFT code (64 atoms): 29 s on 16 vCPUs (AMD EPYC).", "rev-vdW-DF2 single point on a slab in our DFT code, with a search for lower electronic states, 3 runs (64 to 69 atoms): 19 to 302 s each on 16 vCPUs (AMD EPYC).", "r²SCAN+rVV10 single point on a slab in our DFT code, with a search for lower electronic states, 2 runs (64 to 69 atoms): 115 to 123 s each on 16 vCPUs (AMD EPYC).", "optB88-vdW single point on a slab in our DFT code, with a search for lower electronic states, 2 runs (64 to 69 atoms): 37 to 55 s each on 16 vCPUs (AMD EPYC).", "RPBE single point on a slab in our DFT code, with a search for lower electronic states, 2 runs (64 to 69 atoms): 32 to 41 s each on 16 vCPUs (AMD EPYC).", "searches for saddles and their ends with a learned potential, and not DFT (69 atoms): 15 s on one shared H100.", "rev-vdW-DF2 force constants of an adsorbate by finite differences in our DFT code (69 atoms): 320 s on 16 vCPUs (AMD EPYC)."]}